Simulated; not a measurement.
{"formula": "VBr2", "space_group": "P-3m1", "property": "electric field gradients and quadrupole couplings", "method": {"name": "r²SCAN+U+rVV10 (U = 1 eV on V)", "program": "dft", "known_error": "In our tests on 74 crystals, none a known magnet or with a U, 83 quadrupole couplings lay typically 10% from the measured ones, but small ones can be far off, and in four salts with nearly degenerate d orbitals Fe's Mössbauer splittings were mostly 1.6 to 3 times too large."}, "notes": ["The gradients are for atoms at rest. Vzz is the tensor's principal value of largest size. A coupling is the size of eQVzz/h, for the isotope's tabulated quadrupole moment Q (Stone, IAEA, INDC(NDS)-0833, 2021).", "The gradients are those of the magnetic state, whose order, uneven filling of the orbitals or slight distortion can give a site a gradient or an asymmetry that the structure's symmetry forbids. Where it makes a site's atoms differ, the largest is given. An NQR line leaves out the hyperfine field of that order, which would split it.", "The remaining notes are on the crystal's structure and ground state.", "A non-collinear magnetic order, of which none was calculated, may be lower.", "In our tests on five chlorides and bromides, the gap in r²SCAN with a U was up to 1.5 eV too narrow.", "r²SCAN+U+rVV10 can choose the wrong magnetic order, or give one to a crystal that really has none."], "caution": "The crystal's structure or ground state is in some doubt; see the notes after the results.", "values": {"sites": {"V": {"Vzz_1e21_V_per_m2": -0.124, "asymmetry": 0.16, "isotope": "51V", "quadrupole_coupling_size_MHz": 0.156, "highest_NQR_line_MHz": 0.033}, "Br": {"Vzz_1e21_V_per_m2": -2.94, "asymmetry": 0.32, "Vzz_axis": "at 60° to its shortest bond (to V)", "isotope": "79Br", "quadrupole_coupling_size_MHz": 21.9, "highest_NQR_line_MHz": 11.1}}}, "structure": {"cell": {"a": 3.775, "c": 6.22}, "sites": [["V", "1a", 0, 0, 0], ["Br", "2d", "1/3", "2/3", 0.2415]], "relaxed_in": "r²SCAN+U+rVV10 (U = 1 eV on V)", "starting_structure": "a calculated one from the Materials Project"}, "ground_state": {"method": "r²SCAN+U+rVV10", "program": "dft", "energy_above_hull_meV_per_atom": 0, "magnetic_order": "antiferromagnetic"}, "notes_on_the_results": {"notes": ["By Löwdin's projections, Br's p orbital along the axis of Vzz holds 1.84 electrons, and the two across it 1.81 each on average. These counts move charge from anions to cations, so they compare only between sites with like neighbours, and to about 0.03 electron. In our tests an imbalance of under 0.2 electron followed the gradient poorly.", "The remaining notes are on the crystal's structure and ground state.", "In its magnetic order, a distortion strains the crystal by up to 0.5% and shifts atoms by up to 0.03 Å, which is averaged out in the structure that is given."]}, "run_times": {"this_property": ["r²SCAN+U+rVV10 single point with electric field gradients (12 atoms, 144 k-points, spin-polarised): 13 s on 16 vCPUs (AMD EPYC).", "r²SCAN+U+rVV10 single point (12 atoms, 144 k-points, spin-polarised): 18 s on 16 vCPUs (AMD EPYC).", "Together these used 8.3 vCPU-minutes."]}}